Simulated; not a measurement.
{"series": "A free film of α (corundum, R-3c) Al2O3 with (11-20) faces, 6 layers of cations thick, at its crystal's own lattice, with n × (O replaced by 2 F) on each face of the cell", "what_changes": "the number n", "about": "These values are gathered from the members' own records, and the series may have further members that aren't given here. A pair of members is compared in the methods that have both. The methods disagree on it if two put it in opposite orders, each by more than any stated margin, and it's otherwise too close to tell if one is within that margin. Signs are counted likewise. A percentage is null where the mean size is within the margin. Agreement between methods doesn't show that they're right.", "quantities": [{"quantity": "the mean surface energy of its two faces, against free HF and H2O at 0 K, in J/m²", "methods_and_checks": ["Single points, in VASP unless another code is named, on r²SCAN+rVV10 structures that the learned potential PET-MAD searched, at 0 K with static nuclei. One-shot HSE06 is HSE06's energy and levels on r²SCAN+rVV10's orbitals, without self-consistency. It hasn't been checked against measurements. A search with twice the effort, from another seed, found a lower form, by over 0.02 J/m², in 3 of 34 films with an ending or moved ions that keep their phase. The largest gain was 0.09 J/m², or 8% of their mean surface energy. The records give the forms so found, but a film with no such start may have missed as much."], "members": [{"member": "n = 1", "r²SCAN+rVV10": 1.015, "r²SCAN": 0.808, "PBEsol": 0.812, "LDA": 0.897, "one-shot HSE06": 0.758}, {"member": "n = 2", "r²SCAN+rVV10": 0.076, "r²SCAN": -0.098, "PBEsol": 0.034, "LDA": -0.003, "one-shot HSE06": -0.043}], "agreement": {"margin": 0.02, "all methods": {"on_each_member's_sign": {"agree": 1, "disagree": 1}, "on_each_pair's_order": {"agree": 1, "disagree": 0}}, "r²SCAN against r²SCAN+rVV10": {"on_each_member's_sign": {"agree": 1, "disagree": 1}, "on_each_pair's_order": {"agree": 1, "disagree": 0}, "mean_difference": -0.19, "mean_absolute_difference_as_percent_of_the_mean_size": 34.9, "mean_absolute_difference_in_changes_between_members_as_percent_of_their_mean_size": 3.5}, "PBEsol against r²SCAN+rVV10": {"on_each_member's_sign": {"agree": 2, "disagree": 0}, "on_each_pair's_order": {"agree": 1, "disagree": 0}, "mean_difference": -0.122, "mean_absolute_difference_as_percent_of_the_mean_size": 22.5, "mean_absolute_difference_in_changes_between_members_as_percent_of_their_mean_size": 17.1}, "LDA against r²SCAN+rVV10": {"on_each_member's_sign": {"agree": 1, "disagree": 0, "too_close_to_tell": 1}, "on_each_pair's_order": {"agree": 1, "disagree": 0}, "mean_difference": -0.0985, "mean_absolute_difference_as_percent_of_the_mean_size": 18.1, "mean_absolute_difference_in_changes_between_members_as_percent_of_their_mean_size": 4.2}, "one-shot HSE06 against r²SCAN+rVV10": {"on_each_member's_sign": {"agree": 1, "disagree": 1}, "on_each_pair's_order": {"agree": 1, "disagree": 0}, "mean_difference": -0.188, "mean_absolute_difference_as_percent_of_the_mean_size": 34.5, "mean_absolute_difference_in_changes_between_members_as_percent_of_their_mean_size": 14.7}}}, {"quantity": "the film's energy over the compound's usual crystal, against free HF and H2O at 0 K, in meV per cation", "methods_and_checks": ["Single points, in VASP unless another code is named, on r²SCAN+rVV10 structures that the learned potential PET-MAD searched, at 0 K with static nuclei. One-shot HSE06 is HSE06's energy and levels on r²SCAN+rVV10's orbitals, without self-consistency. It hasn't been checked against measurements. A search with twice the effort, from another seed, found a lower form, by over 0.02 J/m², in 3 of 34 films with an ending or moved ions that keep their phase. The largest gain was 0.09 J/m², or 8% of their mean surface energy. The records give the forms so found, but a film with no such start may have missed as much."], "members": [{"member": "n = 1", "r²SCAN+rVV10": 187.7, "r²SCAN": 149.3, "PBEsol": 150.1, "LDA": 165.8, "one-shot HSE06": 140.1}, {"member": "n = 2", "r²SCAN+rVV10": 14.1, "r²SCAN": -18.2, "PBEsol": 6.2, "LDA": -0.6, "one-shot HSE06": -7.9}], "agreement": {"margin": 3.0, "all methods": {"on_each_member's_sign": {"agree": 1, "disagree": 1}, "on_each_pair's_order": {"agree": 1, "disagree": 0}}, "r²SCAN against r²SCAN+rVV10": {"on_each_member's_sign": {"agree": 1, "disagree": 1}, "on_each_pair's_order": {"agree": 1, "disagree": 0}, "mean_difference": -35.3, "mean_absolute_difference_as_percent_of_the_mean_size": 35.0, "mean_absolute_difference_in_changes_between_members_as_percent_of_their_mean_size": 3.5}, "PBEsol against r²SCAN+rVV10": {"on_each_member's_sign": {"agree": 2, "disagree": 0}, "on_each_pair's_order": {"agree": 1, "disagree": 0}, "mean_difference": -22.7, "mean_absolute_difference_as_percent_of_the_mean_size": 22.5, "mean_absolute_difference_in_changes_between_members_as_percent_of_their_mean_size": 17.1}, "LDA against r²SCAN+rVV10": {"on_each_member's_sign": {"agree": 1, "disagree": 0, "too_close_to_tell": 1}, "on_each_pair's_order": {"agree": 1, "disagree": 0}, "mean_difference": -18.3, "mean_absolute_difference_as_percent_of_the_mean_size": 18.1, "mean_absolute_difference_in_changes_between_members_as_percent_of_their_mean_size": 4.1}, "one-shot HSE06 against r²SCAN+rVV10": {"on_each_member's_sign": {"agree": 1, "disagree": 1}, "on_each_pair's_order": {"agree": 1, "disagree": 0}, "mean_difference": -34.8, "mean_absolute_difference_as_percent_of_the_mean_size": 34.5, "mean_absolute_difference_in_changes_between_members_as_percent_of_their_mean_size": 14.7}}}, {"quantity": "the film's gap, in eV", "methods_and_checks": ["Single points, in VASP unless another code is named, on r²SCAN+rVV10 structures that the learned potential PET-MAD searched, at 0 K with static nuclei. One-shot HSE06 is HSE06's energy and levels on r²SCAN+rVV10's orbitals, without self-consistency. The crystals' ionisation energies in HSE06, one-shot or self-consistent, against 9 from photoemission on oxides and GaN: 7% off on average (our mark is 10%), and 3 are too large in size; the changes between them are 71% off (mark 50%), and 24 of 27 go the right way. This missed our marks. A search with twice the effort, from another seed, found a lower form, by over 0.02 J/m², in 3 of 34 films with an ending or moved ions that keep their phase. The largest gain was 0.09 J/m², or 8% of their mean surface energy. The records give the forms so found, but a film with no such start may have missed as much. One-shot gaps are wider than self-consistent ones by 10% in TiO2, 32% in CeO2, and within 5% of them in our other compounds that had both."], "members": [{"member": "n = 1", "r²SCAN+rVV10": 5.24, "one-shot HSE06": 6.36}, {"member": "n = 2", "r²SCAN+rVV10": 6.1, "one-shot HSE06": 7.24}], "agreement": {"margin": 0.05, "one-shot HSE06 against r²SCAN+rVV10": {"on_each_member's_sign": {"agree": 2, "disagree": 0}, "on_each_pair's_order": {"agree": 1, "disagree": 0}, "mean_difference": 1.13, "mean_absolute_difference_as_percent_of_the_mean_size": 19.9, "mean_absolute_difference_in_changes_between_members_as_percent_of_their_mean_size": 2.3}}}, {"quantity": "the crystal's ionisation energy through the film's faces, as their mean, in eV", "methods_and_checks": ["Single points, in VASP unless another code is named, on r²SCAN+rVV10 structures that the learned potential PET-MAD searched, at 0 K with static nuclei. One-shot HSE06 is HSE06's energy and levels on r²SCAN+rVV10's orbitals, without self-consistency. The crystals' ionisation energies in HSE06, one-shot or self-consistent, against 9 from photoemission on oxides and GaN: 7% off on average (our mark is 10%), and 3 are too large in size; the changes between them are 71% off (mark 50%), and 24 of 27 go the right way. This missed our marks. A search with twice the effort, from another seed, found a lower form, by over 0.02 J/m², in 3 of 34 films with an ending or moved ions that keep their phase. The largest gain was 0.09 J/m², or 8% of their mean surface energy. The records give the forms so found, but a film with no such start may have missed as much. One-shot gaps are wider than self-consistent ones by 10% in TiO2, 32% in CeO2, and within 5% of them in our other compounds that had both."], "members": [{"member": "n = 1", "r²SCAN+rVV10": 8.6, "one-shot HSE06": 9.41}, {"member": "n = 2", "r²SCAN+rVV10": 9.64, "one-shot HSE06": 10.45}], "agreement": {"margin": 0.05, "one-shot HSE06 against r²SCAN+rVV10": {"on_each_member's_sign": {"agree": 2, "disagree": 0}, "on_each_pair's_order": {"agree": 1, "disagree": 0}, "mean_difference": 0.81, "mean_absolute_difference_as_percent_of_the_mean_size": 8.9, "mean_absolute_difference_in_changes_between_members_as_percent_of_their_mean_size": 0.0}}}, {"quantity": "the energy of the change from the bare film, against free HF and H2O at 0 K, in eV for each (O replaced by 2 F)", "methods_and_checks": ["Single points, in VASP unless another code is named, on r²SCAN+rVV10 structures that the learned potential PET-MAD searched, at 0 K with static nuclei. One-shot HSE06 is HSE06's energy and levels on r²SCAN+rVV10's orbitals, without self-consistency. It hasn't been checked against measurements. A search with twice the effort, from another seed, found a lower form, by over 0.02 J/m², in 3 of 34 films with an ending or moved ions that keep their phase. The largest gain was 0.09 J/m², or 8% of their mean surface energy. The records give the forms so found, but a film with no such start may have missed as much."], "members": [{"member": "n = 1", "r²SCAN+rVV10": -3.368, "r²SCAN": -3.289, "PBEsol": -2.981, "LDA": -3.345, "one-shot HSE06": -3.036}, {"member": "n = 2", "r²SCAN+rVV10": -2.726, "r²SCAN": -2.65, "PBEsol": -2.354, "LDA": -2.67, "one-shot HSE06": -2.406}], "agreement": {"margin": 0.03, "all methods": {"on_each_member's_sign": {"agree": 2, "disagree": 0}, "on_each_pair's_order": {"agree": 1, "disagree": 0}}, "r²SCAN against r²SCAN+rVV10": {"on_each_member's_sign": {"agree": 2, "disagree": 0}, "on_each_pair's_order": {"agree": 1, "disagree": 0}, "mean_difference": 0.0775, "mean_absolute_difference_as_percent_of_the_mean_size": 2.5, "mean_absolute_difference_in_changes_between_members_as_percent_of_their_mean_size": 0.5}, "PBEsol against r²SCAN+rVV10": {"on_each_member's_sign": {"agree": 2, "disagree": 0}, "on_each_pair's_order": {"agree": 1, "disagree": 0}, "mean_difference": 0.379, "mean_absolute_difference_as_percent_of_the_mean_size": 12.5, "mean_absolute_difference_in_changes_between_members_as_percent_of_their_mean_size": 2.3}, "LDA against r²SCAN+rVV10": {"on_each_member's_sign": {"agree": 2, "disagree": 0}, "on_each_pair's_order": {"agree": 1, "disagree": 0}, "mean_difference": 0.0395, "mean_absolute_difference_as_percent_of_the_mean_size": 1.3, "mean_absolute_difference_in_changes_between_members_as_percent_of_their_mean_size": 5.1}, "one-shot HSE06 against r²SCAN+rVV10": {"on_each_member's_sign": {"agree": 2, "disagree": 0}, "on_each_pair's_order": {"agree": 1, "disagree": 0}, "mean_difference": 0.326, "mean_absolute_difference_as_percent_of_the_mean_size": 10.7, "mean_absolute_difference_in_changes_between_members_as_percent_of_their_mean_size": 1.9}}}, {"quantity": "the mean surface stress, in N/m", "methods_and_checks": ["Single points, in VASP unless another code is named, on r²SCAN+rVV10 structures that the learned potential PET-MAD searched, at 0 K with static nuclei. One-shot HSE06 is HSE06's energy and levels on r²SCAN+rVV10's orbitals, without self-consistency. It hasn't been checked against measurements. A search with twice the effort, from another seed, found a lower form, by over 0.02 J/m², in 3 of 34 films with an ending or moved ions that keep their phase. The largest gain was 0.09 J/m², or 8% of their mean surface energy. The records give the forms so found, but a film with no such start may have missed as much."], "members": [{"member": "n = 1", "r²SCAN+rVV10": 0.92}, {"member": "n = 2", "r²SCAN+rVV10": -0.06}]}]}